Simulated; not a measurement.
{"formula": "CuGa2AsS2", "space_group": "I-4m2", "property": "point defect", "of": {"defect": "F on S's site"}, "method": {"name": "r²SCAN supercell at one k-point, searched from several starting structures in PBEsol, corrected for its size, and set against HSE06's band edges", "program": "VASP 6.6.1, with our DFT code for the band edges and the permittivity, and pydefect 0.10.1 for the correction"}, "notes": ["Charges from +1 to −1 were calculated, in a supercell of 54 atoms whose images lie 11.5 Å apart. There, at one mean-value k-point, away from Γ, VASP relaxed nine defect structures with PBEsol, and then, with r²SCAN, the best at each charge that the defect held. A relaxation stops, often at its first step in the second functional, once it is predicted to gain under 4 meV more in the first or 8 meV in the second, and that gain is counted. One that runs out of steps may have up to 50 meV left. The size correction (after Kumagai and Oba) uses a static permittivity of 9.9 to 11.4 by axis, from our DFT code's perturbation theory with r²SCAN. That functional gives this crystal a direct gap of only 0.40 eV, so the permittivity is a rough one, from a coarse k-mesh that avoids the points of high symmetry.", "F₂ is taken as no richer than at 1000 K and 1 bar, and all else is at 0 K.", "Only the nearest neighbours are listed, so longer bonds may be left out.", "The remaining notes are on the crystal's structure and ground state.", "r²SCAN puts Cu's and Ag's filled d levels too high, so such a compound's gap is typically 0.6 to 1.1 eV too narrow, and can close."], "caution": "Some of these results are doubtful; see the notes after them.", "values": {"host_band_gap_eV": 1.16, "stable_charges": [1, -1], "further_charges_may_be_stable": true, "transition_levels": [{"charges": "+1/-1", "above_valence_band_eV": 0.91, "below_conduction_band_eV": 0.25}], "formation_energy_with_fermi_level_at_valence_band_top_eV": {"+1": 0.94, "0": 1.88, "-1": 2.76}, "formation_energy_with_fermi_level_in_mid_gap_eV": 1.52, "growth_for_these_energies": {"favours_the_defect": "most", "chemical_potentials_from_elements_at_0_K_eV": {"F": -3.73, "S": -1.22}, "in_equilibrium_with": ["the phases into which the crystal would decompose, in its place", "solid CuGaS₂ from the Materials Project", "solid Cu₃Ga from the Materials Project", "solid GaF₃ from the Materials Project"]}}, "structure": {"cell": {"a": 3.841, "c": 16.24}, "sites": [["Cu", "2a", 0, 0, 0], ["Ga", "4e", 0, 0, 0.3393], ["As", "2c", 0, 0.5, 0.25], ["S", "4f", 0, 0.5, 0.5782]], "relaxed_in": "r²SCAN", "starting_structure": "a calculated one, made by putting other elements into a structure from the Materials Project or the Crystallography Open Database and relaxing it with the learned potential PET-OMat"}, "ground_state": {"method": "r²SCAN", "program": "our DFT code", "energy_above_hull_meV_per_atom": 39, "magnetic_order": "none"}, "notes_on_the_results": {"notes": ["Aligned by the mean electrostatic potential, HSE06's valence-band top lies 0.57 eV below r²SCAN's, and its conduction-band bottom 0.19 eV above r²SCAN's, whose gap is 0.40 eV with the supercell's settings. Unless it is said below, a deep level stays put while those edges move, so its depth changes by that edge's shift.", "The level (+1/−1) takes more than one electron at once, but there the charge 0 lies 0.03 eV higher, so near that a negative U isn't shown.", "At a charge of +1, it has 2 Ga at 2.04 Å, where S had 2 Cu at 2.30 Å and 2 Ga at 2.34 Å (of which 2 Cu are now 3.30 to 3.47 Å away), and lies 0.7 Å off the site. At a charge of −1, it has 2 Ga at 1.85 to 2.50 Å, where S had 2 Cu at 2.30 Å and 2 Ga at 2.34 Å (of which 2 Cu are now 2.61 to 3.06 Å away), and lies 0.9 Å off the site, and one Ga atom has moved 0.8 Å towards the defect's site.", "These energies put the crystal 39 meV per atom above its competing phases of other formulas, so it is taken as level with them, which narrows the chemical potentials' range or fixes them.", "The following capture's numbers are only for information, and aren't settled, since its level may in truth be shallow. At a charge of −1 the defect can capture a hole from the valence-band top, which frees 0.87 eV. Its luminescence isn't settled, since with the atoms held the charge of 0 didn't stay on the defect, so these numbers are only for information. The atoms then move, by 12.2 amu^½ Å in mass-weighted distance, and give 0.37 eV to phonons, so the emission peaks at 0.51 eV. Of that relaxation, 0.03 eV is the correction for the cell's size, mostly for the ions' polarisation beyond it. The motion and its forces are only those within the cell. By the forces that set off that motion, the phonons' mean energy is 9 meV, and so the Huang–Rhys factor is 42. That makes the band 0.13 eV wide at half its height in the cold, and 0.33 eV at 300 K. The two states' parabolas cross 0.17 eV up, which is the classical barrier to capture without light. Any error in HSE06's gap passes into these energies. This capture is at the level (0/−1), 0.87 eV above the valence-band top and 0.29 eV below the conduction-band bottom. That isn't among the levels above, since the state at a charge of 0 misses being stable by 0.03 eV where it comes nearest. In that state, with one unpaired electron and 44% of the atoms' spin on one Ga, it has 2 Ga at 1.86 to 2.46 Å, where S had 2 Cu at 2.30 Å and 2 Ga at 2.34 Å (of which 2 Cu are now 3.05 to 3.10 Å away), and lies 0.7 Å off the site.", "Not every starting structure settled in the search for a distortion that traps an electron at a charge of +1, so a lower state at a charge of 0 may have been missed."], "on_the_method": {"known_error": "Twenty donors' levels were 0.15 eV from measured ones on average, but the seven deeper than 0.1 eV were 0.4 off and the worst 1.4; formation energies were 0.5 eV off for Schottky and Frenkel pairs, nearly all in halides, and a like calculation of neutral oxygen vacancies was 0.8 eV off."}}, "run_times": {"this_property": ["Our DFT code, r²SCAN single point (6 atoms, 72 k-points): 6 s on 4 vCPUs (AMD EPYC).", "Our DFT code, HSE06 single point (6 atoms, 147 k-points): 26 s on 16 vCPUs (AMD EPYC).", "Our DFT code, r²SCAN single point with band energies (6 atoms, 144 k-points, bands at 4 k-points): 7 s on 4 vCPUs (AMD EPYC).", "Our DFT code, r²SCAN DFPT permittivity and Born charges with their ground state (6 atoms, 64 k-points): 2.8 min on 4 vCPUs (AMD EPYC).", "Our DFT code, r²SCAN DFPT Γ-point phonons with their ground state (6 atoms, 64 k-points): 12 min on 4 vCPUs (AMD EPYC).", "pydefect, finite-size charge corrections, 9 runs: 2 s each on 4 vCPUs (AMD EPYC), summing to 18 s.", "Its runs, timed or not, include those on the perfect crystal, and any on an element, but not those behind its hull of competing phases."]}}